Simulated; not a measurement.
{"material": "P4/nmm BiOCl(001) on Im-3m Nb(110)", "what": "A dielectric film's permittivity, and the inverse capacitance of its ideal interface, calculated in r²SCAN+rVV10", "check_against_measurements": "The interface capacitance from this method failed its check against measurements, so it is only an ideal, abrupt interface's and shouldn't be taken for a real device's. On six measured capacitors it did worse than guessing, being about 60 m²/F too low for two of amorphous Al₂O₃, for which sapphire stood in, and from 7 too low to 9 too high for the others. The permittivities were far better than guessing, but also missed the bars that were set beforehand: the static one through a few crystals with soft modes, and the electronic one narrowly.", "cell": {"method": "Both lattices are from r²SCAN+rVV10 in VASP, and the electrode is strained to fit the film. This is the pair's smallest fit, whose faces needn't be those that would grow. The learned potential PET-MAD, with D3's dispersion, relaxed 32 placings and chose the endings and how the two lie. r²SCAN+rVV10 in our DFT code then relaxed the stack to 0.01 eV/Å, within any symmetry that it nearly had, and with the electrode's last 3 Å held where that potential left it. The DFT runs have no spin. It wasn't searched for unstable modes, and nothing tests whether the two would react.", "film": {"bulk_lattice_lengths_A": [3.893, 3.893, 7.352], "atoms": 90, "thickness_between_outer_atoms_A": 34.9, "plane_at_the_interface_before_relaxing": "3 Cl"}, "electrode": {"bulk_lattice_lengths_A": [3.294, 3.294, 3.294], "atoms": 30, "thickness_between_outer_atoms_A": 9.3, "plane_at_the_interface_before_relaxing": "6 Nb", "strain_in_the_plane": "+2.3% and −3.5%"}, "shortest_distance_across": "2.57 Å, from the electrode's Nb to the film's Cl"}, "with_frozen_ions": {"method": "r²SCAN+rVV10, with electrons and then holes drawn in by a charged sheet over the film. The ions are frozen.", "program": "our DFT code", "no_value": "The gate changed the filling of the film's own levels by more than our limit, which is 2% of the added carriers, with both electrons and holes. That says nothing of a real stack's leakage, since this functional's gaps are too narrow and the levels may belong to the film's cut faces."}, "bulk_crystal": {"method": "The dielectric response of the film's bulk crystal in r²SCAN+rVV10, along the film's normal, at 0 K and in a fixed cell", "program": "our DFT code", "known_error": "Against measurements, the electronic value was 5% too high on average (41 crystals). The static one was a median of 5% off (43), but up to 60% too high where a mode is soft, and over three times too high in rutile.", "pressure_at_this_lattice_GPa": -0.1, "static_permittivity": 11.8, "electronic_permittivity": 4.77}, "structure": {"about": "As relaxed above. The first 90 atoms are the film's.", "cell_in_the_plane_A": [[3.893, 3.893], [-7.786, 3.893]], "symbols": "Cl Bi O O Bi Cl Cl Bi O O Bi Cl Cl Bi O O Bi Cl Cl Bi O O Bi Cl Cl Bi O O Bi Cl Cl Bi O O Bi Cl Cl Bi O O Bi Cl Cl Bi O O Bi Cl Cl Bi O O Bi Cl Cl Bi O O Bi Cl Cl Bi O O Bi Cl Cl Bi O O Bi Cl Cl Bi O O Bi Cl Cl Bi O O Bi Cl Cl Bi O O Bi Cl Nb Nb Nb Nb Nb Nb Nb Nb Nb Nb Nb Nb Nb Nb Nb Nb Nb Nb Nb Nb Nb Nb Nb Nb Nb Nb Nb Nb Nb Nb", "positions_A": "-1.95 3.90 52.15; -3.89 5.84 50.78; -3.89 3.90 49.53; -1.95 5.84 49.53; -1.95 3.90 48.28; -3.89 5.84 46.95; -1.95 3.90 44.75; -3.89 5.84 43.42; -3.89 3.90 42.17; -1.95 5.84 42.17; -1.95 3.90 40.92; -3.89 5.84 39.59; -1.95 3.90 37.39; -3.89 5.84 36.07; -3.89 3.90 34.81; -1.95 5.84 34.81; -1.95 3.90 33.57; -3.89 5.84 32.22; -1.95 3.90 30.03; -3.89 5.84 28.71; -3.89 3.90 27.46; -1.95 5.84 27.46; -1.95 3.90 26.21; -3.89 5.85 24.86; -1.95 3.90 22.73; -3.85 5.87 21.34; -3.88 3.94 20.12; -1.91 5.79 20.16; -1.95 3.90 19.04; -3.43 5.82 17.23; -5.84 3.90 52.15; 0.00 1.95 50.78; 0.00 0.00 49.53; 1.95 1.95 49.53; -5.84 3.90 48.28; 0.00 1.95 46.95; -5.84 3.90 44.75; 0.00 1.95 43.42; 0.00 0.00 42.17; 1.95 1.95 42.17; -5.84 3.90 40.92; 0.00 1.95 39.59; -5.84 3.90 37.39; 0.00 1.95 36.07; 0.00 0.00 34.81; 1.95 1.95 34.81; -5.84 3.90 33.56; 0.00 1.95 32.22; -5.84 3.90 30.03; 0.00 1.95 28.71; 0.00 0.00 27.46; 1.95 1.95 27.46; -5.84 3.90 26.21; 0.00 1.94 24.86; -5.83 3.91 22.65; -0.04 1.93 21.34; 0.00 0.00 19.88; 1.95 1.95 20.05; -5.82 4.04 18.72; -0.46 1.97 17.23; 1.95 3.90 52.15; 0.00 5.84 50.78; 0.00 3.90 49.53; -1.95 1.95 49.53; 1.95 3.90 48.28; -3.89 1.95 46.95; 1.95 3.90 44.75; -3.89 1.95 43.42; 0.00 3.90 42.17; -1.95 1.95 42.17; 1.95 3.90 40.92; -3.89 1.95 39.59; 1.95 3.90 37.39; -3.89 1.95 36.07; 0.00 3.90 34.81; -1.95 1.95 34.81; 1.95 3.90 33.56; -3.89 1.95 32.23; 1.95 3.90 30.03; -3.89 1.95 28.71; 0.00 3.90 27.46; -1.95 1.95 27.46; 1.95 3.90 26.21; -3.89 1.95 24.87; 1.93 3.88 22.65; -3.89 1.95 21.41; -0.01 3.85 20.12; -1.98 2.00 20.16; 1.93 3.75 18.72; 0.00 5.84 17.23; 2.92 2.92 6.00; -3.24 6.49 8.24; 2.91 2.93 10.63; -3.27 6.51 12.97; 2.88 2.89 15.35; 0.97 0.98 6.00; -5.19 4.55 8.24; 0.98 0.97 10.63; -5.18 4.52 12.98; 1.01 1.01 15.35; -1.62 6.17 6.00; -3.89 1.95 8.24; -1.62 6.18 10.60; -3.89 1.95 12.92; -1.67 6.18 15.27; -0.33 3.57 6.00; 1.30 3.25 8.24; -0.34 3.57 10.62; 1.28 3.27 12.98; -0.31 3.62 15.26; -3.57 4.22 6.00; -1.95 3.90 8.24; -3.56 4.22 10.62; -1.95 3.90 12.99; -3.58 4.17 15.26; -2.27 1.63 6.00; -0.65 1.30 8.24; -2.27 1.61 10.60; -0.63 1.28 12.97; -2.22 1.61 15.27"}, "run_times": ["structure search with the learned potential PET-MAD and D3 (120 atoms): 234 s on 16 vCPUs (AMD EPYC).", "r²SCAN+rVV10 relaxation of the stack in our DFT code (120 atoms): 796 s on 16 vCPUs (AMD EPYC).", "r²SCAN+rVV10 gating of the stack with frozen ions in our DFT code, 2 runs (120 atoms): 547 to 572 s each on 16 vCPUs (AMD EPYC).", "r²SCAN+rVV10 dielectric response of the bulk crystal in our DFT code (6 atoms): 39 s on 16 vCPUs (AMD EPYC)."]}